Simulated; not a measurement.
{"reaction": "Ga(CH2SiMe3)Cl2 → GaCl2 + CH2SiMe3", "what": "Loss of CH2SiMe3 from dichloro(trimethylsilylmethyl)gallium as a radical, in the gas", "ligands": {"CH2SiMe3": "trimethylsilylmethyl"}, "about": "Each species is calculated as one uncharged molecule in vacuum, in its lowest form found, whatever its form in a real solid, liquid or vapour. Molecules are chosen to fill series, and some have never been made.", "series": ["Loss of CH2SiMe3 from M(CH2SiMe3)Cl2 as a radical, in the gas", "Loss of X from GaCl2X as a radical, in the gas"], "method": {"program": "The DFT code, in Gaussian basis sets, with all electrons and scalar relativity (X2C).", "structures": "Shapes, conformers and spins were searched with the learned potential OrbMol-v2. The lowest few of each spin were then relaxed in PBE0-D3(BJ), which also gave the harmonic vibrations. That used x2c-TZVPPall on C and H, and the energies' basis on other atoms.", "energies": "Single points on those structures, each with a search for lower electronic states, in x2c-TZVPPall (quadruple zeta from K on) with added diffuse functions, and with no counterpoise correction. Open shells are unrestricted, and so is a singlet where that lowers it. Each species has the spin that is lowest in ωB97M-V, which is the main method. ωB97M(2) is a double hybrid.", "CCSD(T)": "On restricted Hartree–Fock orbitals, in x2c-TZVPPall, plus MP2's change on going to x2c-QZVPPall with added diffuse functions. Hf to Hg instead have cc-pwCVTZ-PP and cc-pwCVQZ-PP, with core potentials. The valence is correlated, with any shells just under it, and the rest is frozen. It isn't extrapolated to a complete basis.", "thermal_terms": "An ideal gas at 1 bar, of rigid rotors with PBE0-D3(BJ)'s unscaled harmonic vibrations. The entropy of modes under about 100 cm⁻¹ is damped by Grimme's formula. Only one conformer counts, so entropies and free energies of floppy molecules are rough. All the methods share these terms, and the spin–orbit shift.", "charges_and_bond_orders": "Intrinsic charges and spin populations come from the DFT code's own form of intrinsic atomic orbitals, and bond orders are Wiberg–Mayer indices in similar orbitals.", "spin_orbit_coupling": "Only degenerate radicals' first-order lowering is counted, from their PBE0 orbitals, or for a free atom from the DFT code's built-in PBE atom."}, "check_against_measurements": "This reaction counts as unchecked, as the check had too few cases like it. On 36 measured main-group bond enthalpies (nearly all to H, halogens or alkyls, and none of them to Ga or In), ωB97M-V is off by a mean of 10 kJ/mol (3.1%), and passes the marks that were set beforehand.", "check_of_the_search": "Of 139 random reactions that were searched again, with 2.5 times the effort and other random starts, 0 of 263 species and 2 of 32 saddles came out over 4 kJ/mol lower. The largest fall in a barrier was 41 kJ/mol (13%). The reaction enthalpies moved by a mean of 0.1 kJ/mol (0.04%). That leaves out 1 whose repeat hadn't ended.", "products_less_reactants": {"enthalpy_at_298_K_kJ_per_mol": {"ωB97M-V": 322.3, "PBE0-D3(BJ)": 313.6, "r²SCAN-D4": 298.9, "ωB97M(2)": 329.4, "CCSD(T)": 329.7}, "agreement": "The 5 values agree on its sign. They span 31 kJ/mol, or 10% of ωB97M-V's.", "its_parts_kJ_per_mol": {"ωB97M-V electronic energy": 333.5, "spin–orbit shift": 0.0, "PBE0-D3(BJ) zero-point energy": -12.9, "heating to 298 K": 1.7}, "PBE0-D3(BJ)_entropy_at_298_K_J_per_mol_K": 187, "ωB97M-V_Gibbs_energy_at_1_bar_kJ_per_mol": {"298 K": 267, "500 K": 226, "700 K": 187}, "D3(BJ)_dispersion's_part_of_PBE0's_value_kJ_per_mol": 14.8}, "the_broken_bond_in_PBE0-D3(BJ)": {"ligand": "CH2SiMe3", "distances_Å": {"Ga–C": 1.921}, "bond_order": 0.91, "relaxed_force_constant_N_per_m": 252, "ligand's_intrinsic_charge_e": -0.19, "ligand's_Bader_charge_e": -0.28, "electronic_energy_to_part_the_unrelaxed_fragments_kJ_per_mol": 359, "their_relaxation_afterwards_kJ_per_mol": {"the rest": -2, "the ligand": -34}}, "ceilings_on_the_rate": {"method": "A rough ceiling, as no path was searched: the equilibrium constant, times the rate at which the two products would rejoin if every collision of hard spheres 5 Å across did so, and at most kT/h. A barrier to rejoining, a change of spin or the need to line up makes the real rate lower, perhaps by powers of ten. It's the forward rate alone, in the high-pressure limit, so a small molecule at a reactor's pressure can be far slower, and a surface far faster. The rates aren't checked against measurements, and an error of 10 kJ/mol changes one 8-fold at 300 °C. The methods share their entropies, whose error can be tenfold too, and isn't in the spread.", "200 °C": {"log10_of_the_rate_per_s": {"ωB97M-V": -15.9, "PBE0-D3(BJ)": -14.9, "r²SCAN-D4": -13.3, "ωB97M(2)": -16.7, "CCSD(T)": -16.7}, "spread_across_methods_in_powers_of_ten": 3.4, "in_ωB97M-V": {"set_by": "the products' parting", "ΔH_kJ_per_mol": 321, "log10_of_the_prefactor_of_exp(−ΔH/RT)_per_s": 19.6}}, "300 °C": {"log10_of_the_rate_per_s": {"ωB97M-V": -9.6, "PBE0-D3(BJ)": -8.8, "r²SCAN-D4": -7.5, "ωB97M(2)": -10.3, "CCSD(T)": -10.3}, "spread_across_methods_in_powers_of_ten": 2.8, "in_ωB97M-V": {"set_by": "the products' parting", "ΔH_kJ_per_mol": 320, "log10_of_the_prefactor_of_exp(−ΔH/RT)_per_s": 19.6}}, "400 °C": {"log10_of_the_rate_per_s": {"ωB97M-V": -5.3, "PBE0-D3(BJ)": -4.6, "r²SCAN-D4": -3.4, "ωB97M(2)": -5.8, "CCSD(T)": -5.8}, "spread_across_methods_in_powers_of_ten": 2.4, "in_ωB97M-V": {"set_by": "the products' parting", "ΔH_kJ_per_mol": 319, "log10_of_the_prefactor_of_exp(−ΔH/RT)_per_s": 19.5}}}, "species": [{"species": "Ga(CH2SiMe3)Cl2", "name": "dichloro(trimethylsilylmethyl)gallium", "formula": "C4H11Cl2GaSi", "spin": "singlet", "starts_relaxed": {"by the learned potential": 32, "by DFT, until clearly higher": 3}, "in_PBE0-D3(BJ)": {"bonds_to_the_centre": [{"ligand": "CH2SiMe3", "count": 1, "distances_Å": {"Ga–C": 1.921}, "bond_order": 0.91, "relaxed_force_constant_N_per_m": 252, "ligand's_intrinsic_charge_e": -0.19}, {"ligand": "Cl", "count": 2, "distances_Å": {"Ga–Cl": 2.133}, "bond_order": 0.97, "relaxed_force_constant_N_per_m": 235, "ligand's_intrinsic_charge_e": -0.32}], "angles_degrees": {"C–Ga–Cl": [123], "Cl–Ga–Cl": [113]}, "centre's_charge_e": {"intrinsic": 0.84, "Bader": 1.48}, "dipole_moment_D": 3.52, "highest_filled_level_eV": -8.29, "orbital_gap_eV": 7.17, "zero_point_energy_kJ_per_mol": 368.4, "entropy_at_298_K_J_per_mol_K": 503, "strongest_harmonic_infrared_bands_[cm⁻¹,km/mol]": [[424, 83], [854, 155], [868, 156], [999, 82], [1279, 75]], "atoms_Å": "Ga 0.000 0.000 0.000; C -2.435 -3.046 2.764; Si -2.126 -1.948 1.281; C -3.541 -0.747 1.056; C -1.914 -2.993 -0.259; C -0.539 -0.966 1.570; H -1.616 -3.753 2.911; H -2.536 -2.455 3.677; H -3.355 -3.622 2.635; H -3.373 -0.077 0.209; H -3.675 -0.125 1.945; H -4.478 -1.281 0.879; H -1.780 -2.381 -1.155; H -1.045 -3.650 -0.177; H -2.793 -3.620 -0.424; H -0.690 -0.247 2.380; H 0.280 -1.638 1.840; Cl 1.456 -0.726 -1.379; Cl -0.877 1.854 -0.591"}}, {"species": "GaCl2", "name": "gallium dichloride", "formula": "Cl2Ga", "spin": "doublet", "⟨S²⟩_in_ωB97M-V": 0.754, "starts_relaxed": {"by the learned potential": 8, "by DFT, until clearly higher": 3}, "in_PBE0-D3(BJ)": {"bonds_to_the_centre": [{"ligand": "Cl", "count": 2, "distances_Å": {"Ga–Cl": 2.154}, "bond_order": 1.04, "relaxed_force_constant_N_per_m": 208, "ligand's_intrinsic_charge_e": -0.29}], "angles_degrees": {"Cl–Ga–Cl": [119]}, "centre's_charge_e": {"intrinsic": 0.58, "Bader": 1.1}, "centre's_intrinsic_spin_population": 0.69, "dipole_moment_D": 1.74, "highest_filled_level_eV": -7.15, "orbital_gap_eV": 2.98, "zero_point_energy_kJ_per_mol": 5.3, "entropy_at_298_K_J_per_mol_K": 302, "strongest_harmonic_infrared_bands_[cm⁻¹,km/mol]": [[113, 4], [363, 22], [412, 102]], "atoms_Å": "Ga 0.000 0.000 0.000; Cl -2.016 -0.518 0.554; Cl 1.107 -1.304 -1.309"}}, {"species": "CH2SiMe3", "name": "trimethylsilylmethyl radical", "formula": "C4H11Si", "smiles": "[CH2][Si](C)(C)C", "spin": "doublet", "⟨S²⟩_in_ωB97M-V": 0.753}], "run_times": ["search over shapes, conformers and spins, with the learned potential OrbMol-v2, 3 runs (3 to 19 atoms): 12 to 103 s each on 4 vCPUs (AMD EPYC).", "PBE0-D3(BJ) relaxations and vibrations, in the DFT code (19 atoms): 387 s on 8 vCPUs (AMD EPYC).", "single points in four functionals, with PBE0's charges and bond orders, in the DFT code (19 atoms): 156 s on 8 vCPUs (Intel Xeon).", "PBE0-D3(BJ) relaxations and vibrations, in the DFT code, 2 runs (3 to 16 atoms): 71 to 125 s each on 4 vCPUs (AMD EPYC).", "single points in four functionals, with PBE0's charges and bond orders, in the DFT code, 2 runs (3 to 16 atoms): 21 to 114 s each on 4 vCPUs (AMD EPYC).", "CCSD(T) in a triple-zeta basis, and MP2 in a quadruple-zeta one, in the DFT code (19 atoms): 319 s on 32 vCPUs (AMD EPYC).", "CCSD(T) in a triple-zeta basis, and MP2 in a quadruple-zeta one, in the DFT code (3 atoms): 15 s on 4 vCPUs (AMD EPYC).", "CCSD(T) in a triple-zeta basis, and MP2 in a quadruple-zeta one, in the DFT code (16 atoms): 222 s on 16 vCPUs (AMD EPYC).", "PBE0-D3(BJ) single points of the two unrelaxed fragments, in the DFT code (3 atoms): 6 s on 4 vCPUs (AMD EPYC)."]}